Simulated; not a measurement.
{"formula": "La5Ru2Sn", "space_group": "I4/mcm", "property": "relaxed structure and formation energy", "method": {"name": "r²SCAN", "program": "dft", "known_error": "On alloys and other crystals with few anions or none in our tests, it missed measured formation enthalpies by 0.05 eV per atom and volumes by 1.5% on average. Its competing phases and elements may have used any of our builds. Put on one zero, their energies agreed within 0.13 meV per atom in nine of ten, but about one magnetic run in fifty ended in another state."}, "notes": ["A learned potential took the relaxation's first steps, and DFT finished it. No distortion of lower symmetry was looked for, except any that an order of spins or orbitals brings, so the crystal may be unstable against one.", "The values with spin–orbit coupling rest on a further run, with no atom moved. All the others leave it out.", "The hull is built from a list of measured and predicted phases of these elements, in the same method. Most of those were relaxed by a learned potential and then loosely by DFT, which in a few left the potential's cell as it was.", "In our tests the cohesive energies of 22 transition metals missed by 0.4 eV per atom on average, and a compound carries its elements' errors in proportion.", "The states at the Fermi level are averaged over about 0.1 eV.", "A label such as La1 counts that element's sites, in the structure's order.", "The formation energy is relative to double hcp La, hcp Ru and grey Sn.", "Our list of phases has no other structure of this formula, so none was compared.", "r²SCAN puts grey tin, the reference for Sn, about 0.1 eV per atom too far below white tin, the metal (against the real difference in Mehl et al., arXiv:2010.07168). So a metal's formation energy can be about 0.1 eV too high for each Sn atom, as our fit to measured intermetallics also finds, with a wide scatter. That changes its energy above the hull only where elemental Sn is a competing phase."], "structure": {"cell": {"a": 8.04, "c": 14.301}, "sites": [["La", "4c", 0, 0, 0], ["La", "16l", 0.162, 0.662, 0.1305], ["Ru", "8h", 0.3509, 0.8509, 0], ["Sn", "4a", 0, 0, 0.25]], "relaxed_in": "r²SCAN", "before_relaxation": {"source": "a calculated one from the Alexandria database", "space_group": "I4/mcm", "cell": {"a": 8.042, "c": 14.221}, "sites": [["La", "4c", 0, 0, 0], ["La", "16l", 0.1617, 0.6617, 0.1318], ["Ru", "8h", 0.3571, 0.8571, 0], ["Sn", "4a", 0, 0, 0.25]]}}, "values": {"formation_energy_eV_per_atom": -0.485, "energy_above_hull_meV_per_atom": 30, "cohesive_energy_eV_per_atom": 4.92, "band_gap_eV": 0.0, "states_at_fermi_level_per_eV_per_atom": 1.06, "unenhanced_sommerfeld_coefficient_mJ_per_K2_per_mol_of_atoms": 2.51, "density_g_per_cm3": 7.3, "volume_Å3_per_atom": 28.89, "magnetic_order": "none", "formation_energy_with_spin_orbit_eV_per_atom": -0.485, "band_gap_with_spin_orbit_eV": 0.0, "states_at_fermi_level_with_spin_orbit_per_eV_per_atom": 1.06, "dimensions_of_bonding": 3, "is_polar": false, "nearest_neighbours_Å": {"La–Ru": 2.84, "La–Sn": 3.46}, "neighbours": {"La1": "4 Ru at 3.07 Å, 8 La at 3.54 Å and 2 Sn at 3.58 Å", "La2": "3 Ru (1 at 2.84 and 2 at 3.12 Å), 2 Sn at 3.46 Å and 5 La at 3.54 to 3.96 Å", "Ru": "8 La (2 at 2.84, 2 at 3.07 and 4 at 3.12 Å) and 1 Ru at 3.39 Å", "Sn": "10 La (8 at 3.46 and 2 at 3.58 Å)"}, "lowest_mixture_of_other_formulas": [{"formula": "La3RuSn", "space_group": "Pnma", "share_of_atoms": 0.625, "formation_energy_eV_per_atom": -0.632, "structure_is_by_analogy": true}, {"formula": "La2Ru", "space_group": "Pnma", "share_of_atoms": 0.375, "formation_energy_eV_per_atom": -0.319, "structure_is_from": "OQMD"}], "energy_above_that_mixture_meV_per_atom": 30}, "notes_on_the_results": {"notes": ["The relaxed crystal is itself among the listed phases, one from Alexandria.", "No lower state came from starting with parallel or opposed spins."]}, "run_times": {"relaxation_and_ground_state": ["The learned potential PET-MAD, first guess at the structure, which DFT may not use (16 atoms): 12 s on 4 vCPUs (AMD EPYC).", "r²SCAN single point, 11 runs (16 atoms): from 14 s (75 k-points, light settings) to 76 s (75 k-points, spin-polarised, light settings) on 4 vCPUs (AMD EPYC), summing to 7.7 min.", "r²SCAN single point, 6 runs (16 atoms, 75 k-points, spin-polarised, light settings): 14 to 40 s each on 16 vCPUs (AMD EPYC), summing to 2.5 min.", "r²SCAN relaxation (16 atoms, 5×5×5 k-mesh, 4 steps): 16 s on 16 vCPUs (AMD EPYC).", "r²SCAN single point with band energies (16 atoms, 5×5×5 k-mesh, bands at 61 k-points): 21 s on 16 vCPUs (AMD EPYC).", "r²SCAN single point with density of states (16 atoms, 75 k-points, 600-point k-mesh for the density of states): 18 s on 16 vCPUs (AMD EPYC).", "r²SCAN+SOC single point with density of states (16 atoms, 75 k-points, 600-point k-mesh for the density of states): 1.7 min on 16 vCPUs (AMD EPYC).", "Together these used 1.9 vCPU-hours."]}}